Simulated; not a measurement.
{"material": "amorphous Hf₅₉Al₂₉Y₁₂ oxide", "family": "amorphous high-κ oxides", "design": {"base": "Hf", "second": "Y", "second_percent": 12, "third": "Al", "third_percent": 29, "fourth": null, "fourth_percent": 0, "nitrogen": 0}, "nominal_atomic_percent": {"Al": 10.38, "Hf": 21.11, "O": 64.22, "Y": 4.29}, "method": "The learned potential PET-MAD-S 1.6 cooled 6 melts of about 100 atoms (starting temperature 4200 to 4500 K) at 92 to 99 K/ps, with its pressure corrected to DFT's, to 45% of their starting temperature, and then to 300 K in a few ps. r²SCAN+rVV10 then relaxed each glass's atoms and volume at 0 K. Springs kept the hot anions from pairing. So fast a quench leaves more disorder than a real glass has, and the composition may really crystallise or unmix. VASP then calculated the cells in r²SCAN+rVV10 at one k-point, without spin. A cell counts as relaxed if no force is over 0.15 eV/Å. A learned potential proposes how the ions follow a strain or a field, and directions in which it slides are pinned. That can leave one cell's modulus a fifth too high. The moduli are Voigt's averages, an upper bound. Neighbours are counted within 1.32 times the cation's usual distance to its three nearest anions, and their means are over the cations. The mean bond length averages each kind of bond's median. The formation energy is from the elements' crystals and molecules, whose runs had their own cutoff and k-meshes, with no correction. The electrons' responses are plain r²SCAN's. The spectrum is of independent electrons on a finer mesh, with the empty bands raised by HSE06's shift. Tauc's line is fitted where α is 30,000 to 200,000 per cm, and no gap is given where it ends well below the cells' lowest transitions. The index is at 633 nm, from ε∞ in a finite field, with that spectrum's dispersion.", "check_against_measurements": {"summary": "Against measurements on dense films and bulk glasses of oxides and oxynitrides, this method's mean error, and its root-mean-square error in a change, were: density 1% low and 5% (45 cases); Young's modulus 18% low and 21% (29 cases); index 1% high and 3% (34 cases); dielectric constant κ 3% low and 37% (76 cases); Tauc gap 13% low and 23% (31 cases, and 1 with no value). Over amorphous materials of all sorts, they were 1% high and 2% for 50 bond lengths, and 1% high and 13% for 53 coordination numbers. No formation energy or thermal conductivity was compared.", "properties": {"density": {"bar": "met", "least_change_taken_as_resolved": "12%"}, "Young's modulus": {"bar": "missed, with an error in a change of 21% (23% among films), against a bar of 11% and 64% for predicting no change", "least_change_taken_as_resolved": "26%"}, "refractive index": {"bar": "missed, with an error in a change of 4.1% among films, against a bar of 3.5% and 19% for predicting no change", "least_change_taken_as_resolved": "7%"}, "dielectric constant κ": {"bar": "missed, with an error in a change of 37% (45% among films), against a bar of 15% and 90% for predicting no change", "least_change_taken_as_resolved": "57%"}, "Tauc gap": {"bar": "missed, with an error in a change of 23%, against a bar of 9% and 39% for predicting no change", "least_change_taken_as_resolved": "26%"}, "mean bond length": {"bar": "missed, with an error in a change of 2.7% among films, against a bar of 2% and 22% for predicting no change", "least_change_taken_as_resolved": "4%"}, "mean coordination number": {"bar": "missed, with an error in a change of 13% (15% among films), against a bar of 10% and 69% for predicting no change", "least_change_taken_as_resolved": "17%"}}}, "density_g_per_cm3": {"mean": 7.442, "standard_error": 0.082, "cells": 6}, "youngs_modulus_gpa": {"mean": 145.0, "standard_error": 6.463, "cells": 6}, "refractive_index": {"mean": 1.981, "standard_error": 0.01, "cells": 4}, "static_dielectric_constant": {"mean": 16.795, "standard_error": 0.658, "cells": 4}, "tauc_gap_ev": {"mean": 5.771, "standard_error": 0.017, "cells": 4}, "mean_coordination": {"mean": 5.86, "standard_error": 0.033, "cells": 6}, "mean_bond_length_angstrom": {"mean": 2.062, "standard_error": 0.003, "cells": 6}, "formation_energy_ev_per_atom": {"mean": -3.616, "standard_error": 0.004, "cells": 6}, "reuss_lower_bound_on_youngs_modulus_gpa": 135.257, "neighbours": {"Al": {"O": {"number": 4.645, "median_distance_angstrom": 1.807}}, "Hf": {"O": {"number": 6.286, "median_distance_angstrom": 2.098}}, "O": {"Al": {"number": 0.75, "median_distance_angstrom": 1.807}, "Hf": {"number": 2.062, "median_distance_angstrom": 2.098}, "Y": {"number": 0.453, "median_distance_angstrom": 2.317}}, "Y": {"O": {"number": 6.692, "median_distance_angstrom": 2.317}}}, "spectrum": {"note": "Near and below the gap it includes the defect states that so fast a quench leaves.", "photon_energy_ev": [4.8, 5.3, 5.8, 6.3, 6.8, 7.3, 7.8, 8.3, 8.8], "epsilon_2": [0.0, 0.0, 0.035, 0.401, 1.376, 2.652, 3.731, 4.43, 4.701]}, "notes_on_the_results": {"remarks": ["HSE06's highest filled and lowest empty levels at Γ, which may be a defect's, lie 5.80, 5.49, 5.64, 5.67 eV apart in the cells. It puts the six levels on each side of the gap 1.13 eV further apart, on average, than r²SCAN does.", "Tauc's line is fitted to the cells' mean r²SCAN spectrum of independent electrons, raised by that much, where α is 30,000 to 200,000 cm⁻¹. α first reaches 10,000 cm⁻¹ at 5.95 eV and 100,000 cm⁻¹ at 6.55 eV.", "The cells' own indices are 1.980, 2.003, 1.984, 1.956, and those cells' mean density is 7.495 g/cm³."]}, "run_times": ["melt and quench on the learned potential PET-MAD-S 1.6 (with VASP's single points, to correct its pressure), 6 runs (98 to 103 atoms): 4,266 to 5,385 s each on 4 vCPUs (Intel Xeon).", "r²SCAN+rVV10 relaxation in VASP, 6 runs (98 to 103 atoms): 304 to 621 s each on 16 vCPUs (AMD EPYC, Intel Xeon).", "r²SCAN response to a field in VASP, 4 runs (98 to 103 atoms): 903 to 1,719 s each on 16 vCPUs (AMD EPYC, Intel Xeon).", "r²SCAN+rVV10 force constants in VASP, 4 runs (98 to 103 atoms): 616 to 1,649 s each on 16 vCPUs (AMD EPYC, Intel Xeon).", "r²SCAN+rVV10 elastic constants in VASP, 6 runs (98 to 103 atoms): 710 to 1,176 s each on 16 vCPUs (AMD EPYC, Intel Xeon).", "HSE06 levels in VASP, 4 runs (98 to 103 atoms): 168 to 284 s each on 16 vCPUs (AMD EPYC, Intel Xeon).", "r²SCAN optical spectrum in VASP, 4 runs (98 to 103 atoms): 676 to 1,128 s each on 16 vCPUs (AMD EPYC, Intel Xeon)."]}